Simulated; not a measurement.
{"formula": "Co2Al5", "space_group": "P6_3/mmc", "property": "the elastic constants, and the bulk, shear and Young's moduli, in HSE06+D3", "method": {"name": "small strains in HSE06, starting from the crystal as relaxed in HSE06+D3", "program": "dft", "run_in": "HSE06+D3", "as_run": ["The DFT code strained the relaxed crystal in HSE06+D3. Its stresses are corrected for a coarse k-mesh by runs of r²SCAN+rVV10. r²SCAN+rVV10 has next to no gap there, so a second coarse mesh checks that correction."], "in_general": "The crystal is relaxed in HSE06, with D3 dispersion if its ground state is in HSE06+D3 or has layers, chains or molecules, and strained slightly along each independent direction, in its magnetic order. Each cell's atoms are relaxed on a coarse k-mesh, and r²SCAN's change of stress on a fine one corrects for that, except in magnetic, correlated or nearly gapless insulators. The moduli are Hill's means at 0 K. The DFT code relaxes the crystal and each strained cell's atoms, and gives the stresses. Our own scripts combine them and fit the constants.", "caveats": ["Those differ slightly, which adds to the error of any difference between the runs, and can by itself fail a check."]}, "notes": ["The DFT code strained the relaxed crystal in HSE06+D3. Its stresses are corrected for a coarse k-mesh by runs of r²SCAN+rVV10. r²SCAN+rVV10 has next to no gap there, so a second coarse mesh checks that correction."], "values": {"bulk_modulus_in_HSE06+D3_in_GPa": 156, "shear_modulus_in_HSE06+D3_in_GPa": 108, "Young's_modulus_in_HSE06+D3_in_GPa": 264}, "structure": {"cell": {"a": 7.476, "c": 7.415}, "sites": [["Co", "2c", "1/3", "2/3", 0.25], ["Co", "6h", 0.8732, 0.7464, 0.25], ["Al", "2a", 0, 0, 0], ["Al", "6h", 0.5337, 0.0674, 0.25], ["Al", "12k", 0.1949, 0.3898, 0.0597]], "relaxed_in": "HSE06+D3", "starting_structure": "a measured one from the Crystallography Open Database"}, "notes_on_the_results": {"notes": ["Elastic constants in GPa (atoms relaxed under strains of about 2%, x along a and y in the plane of a and b): C₁₁ = 286, C₁₂ = 101, C₁₃ = 77.7, C₃₃ = 321, C₄₄ = 120.", "A polycrystal, by Hill's mean: bulk modulus 156 GPa, shear modulus 108 GPa, Young's modulus 264 GPa, Poisson's ratio 0.22.", "With 64 k-points on the coarse mesh in place of 27, the bulk and shear moduli are 156 and 108 GPa, and single strains' stiffnesses move by up to 2%.", "Held at HSE06+D3's lattice and not its own, and with its atoms relaxed, r²SCAN+rVV10 gives a bulk modulus of 170 GPa and a shear modulus of 108 GPa."], "on_the_method": {"caveats": ["With 64 k-points on the coarse mesh in place of 27, the bulk and shear moduli are 156 and 108 GPa, and single strains' stiffnesses move by up to 2%."]}}, "run_times": {"this_calculation": ["r²SCAN+rVV10 relaxation in a fixed cell for the elastic constants, 5 runs (28 atoms, 8×8×8 k-mesh): from 35 s (3 steps) to 2.5 min (5 steps) on 16 vCPUs (AMD EPYC), summing to 6.7 min.", "HSE06+D3 relaxation in a fixed cell for the elastic constants, 4 runs (28 atoms, 3×3×3 k-mesh): from 2.4 min (4 steps) to 11 min (5 steps) on 16 vCPUs, summing to 25 min.", "r²SCAN+rVV10 single point for the elastic constants, 6 runs (28 atoms): from 18 s (3×3×3 k-mesh) to 26 s (4×4×4 k-mesh) on 4 vCPUs (Intel Xeon), summing to 2.2 min.", "r²SCAN+rVV10 single point for the elastic constants, 2 runs (28 atoms, 4×4×4 k-mesh): 6 to 25 s each on 16 vCPUs.", "r²SCAN+rVV10 single point for the elastic constants, 4 runs (28 atoms, 8×8×8 k-mesh): 11 to 97 s each on 16 vCPUs, summing to 3.1 min.", "HSE06+D3 single point for the elastic constants, 2 runs (28 atoms, 4×4×4 k-mesh): 3.2 to 3.9 min each on 16 vCPUs.", "HSE06+D3 single point for the elastic constants, 2 runs (28 atoms, 4×4×4 k-mesh): 2.9 to 3.3 min each on 32 vCPUs.", "Together these used 15 vCPU-hours."]}}